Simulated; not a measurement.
{"formula": "BaPtBi2", "space_group": "Cmcm", "property": "optical response and colour of a metal", "method": {"name": "r²SCAN+rVV10", "program": "dft", "known_error": "In our tests on 21 metals, its reflectance near 633 nm missed the measured one by 4 percentage points in the median, but by 19 to 28 in copper, TiN and AuAl₂, and in an earlier test by 38 in VN."}, "notes": ["The spectrum is that of independent particles, without local fields or spin–orbit coupling. The free electrons' damping isn't calculated, but taken as 0.1 eV. The transitions between bands are smeared by 0.1 eV, and their lifetimes, which would smooth peaks and dips, are left out.", "A reflectance is a flat surface's at normal incidence, and the colour is that of its mirror reflection in daylight. They and ε are means over polarisations. The film is free-standing and has that mean ε, and the sunlight is AM1.5G. The sphere is far smaller than the wavelength, and a value for a range is a mean over photon energy.", "The lowest plasmon is taken as the first energy at which ε₁ rises through zero with an ε₂ under 2, or under 5 if that zero is sharp. The strongest peak of energy loss can lie far higher. Over 8 eV ε₁ often grazes zero, so the plasmon can be many eV wide, and another zero could have counted. Its energy hasn't been tested against measurement."], "values": {"unscreened_plasma_energy_of_free_electrons_eV": 3.63, "least_unscreened_plasma_energy_over_polarisations_eV": 2.31, "polarisation_of_plasmon_and_onset": "along c", "lowest_plasmon_eV": 10.75, "interband_onset_eV": null, "reflectance_percent": {"450 nm": 44, "550 nm": 45, "633 nm": 48, "650 nm": 48}, "permittivity_at_633_nm": {"ε1": -0.07, "ε2": 13}, "interband_ε2": {"0.5 eV": 51, "0.75 eV": 34, "1 eV": 22, "1.25 eV": 20, "1.5 eV": 17, "2 eV": 13, "3 eV": 9.7, "5 eV": 8.4}, "plasmonic_quality_−ε1/ε2_at_633_nm": 0.01, "colour_CIELAB": {"L*": 73, "a*": 1, "b*": 2, "C*": 2}, "sunlight_absorbed_by_an_opaque_piece_percent": 46, "daylight_through_a_10_nm_film_percent": 33, "width_of_hyperbolic_range_eV": 0.0, "absorption_of_a_small_sphere_in_water_um2_per_um3": {"400 to 700 nm": 20, "700 to 1350 nm": 7.3}, "mean_interband_ε2_from_800_to_2500_nm": 27}, "structure": {"cell": {"a": 4.996, "b": 19.013, "c": 5.145}, "sites": [["Ba", "4c", 0, 0.1073, 0.25], ["Pt", "4c", 0, 0.3115, 0.25], ["Bi", "4c", 0, 0.455, 0.25], ["Bi", "4c", 0, 0.7477, 0.25]], "relaxed_in": "r²SCAN+rVV10", "starting_structure": "a calculated one from the Alexandria database"}, "ground_state": {"method": "r²SCAN+rVV10", "program": "dft", "energy_above_hull_meV_per_atom": 0, "magnetic_order": "none"}, "notes_on_the_results": {"notes": ["The free electrons' plasma energy is 3.63 eV (4.0 along a, 2.3 along b and 4.3 along c). The plasmon is given for light polarised along c, where the crystal conducts best. That polarisation's ε₁ first rises through zero at 4.24 eV, but with an ε₂ of 7.2 that is too damped to count as a plasmon. The lowest zero that is sharp, or has little loss, is the plasmon at 10.75 eV.", "For light polarised along c, the ε₂ of the transitions between bands is already over 1 at 0.3 eV, the lowest energy that is looked at, so no onset is given. A clear window, in which it stays under 1 just above the plasmon, is looked for only where the plasmon lies under 5 eV.", "At 633 nm, by axis, ε is 1.7 + 8.1i along a, 4.3 + 19i along b and −6.2 + 13i along c. Depending on the polarisation, it reflects 35% along a, 50% along b and 58% along c, a contrast of 23 points.", "The absorption of a small sphere of it in water has no strong, clear peak between 0.5 and 5 eV, but rises to 57 μm² per μm³ by 5 eV. The sphere's plasmon needs ε₁ near −3.5 and a small ε₂.", "From 0.43 eV to 4.94 eV, ε₁ is negative for one polarisation and positive for another. But to count as hyperbolic it has to be larger in size than ε₂ in both, and no such range is 0.05 eV wide. Within that stretch it comes nearest at 1.04 eV, where ε is −14 + 17i along a, 15 + 18i along b and −25 + 32i along c."]}, "run_times": {"this_property": ["r²SCAN+rVV10 single point with independent-particle optics (8 atoms, 280 k-points, 86 empty bands, k·p interpolation between the k-points): 59 min on 4 vCPUs (AMD EPYC)."]}}